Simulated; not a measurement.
{"formula": "C12H8Br2N4Ni", "space_group": "P-1", "property": "relaxed structure and formation energy", "method": {"name": "r²SCAN+rVV10", "program": "dft", "known_error": "On molecular and organic crystals with hydrogen in our tests, none with a Hubbard U, it put 14 formation energies 0.1 eV per atom below their measured enthalpies, and made volumes 5% too small, on average. Its competing phases and elements may have used any of our builds. Put on one zero, their energies agreed within 0.13 meV per atom in nine of ten, but about one magnetic run in fifty ended in another state."}, "notes": ["DFT took every step of the relaxation. No distortion of lower symmetry was looked for, except any that an order of spins or orbitals brings, so the crystal may be unstable against one.", "The hull is built from a list of measured and predicted phases of these elements, in the same method. Most of those were relaxed by a learned potential and then loosely by DFT, which in a few left the potential's cell as it was.", "In our tests the cohesive energies of 22 transition metals missed by 0.4 eV per atom on average, and a compound carries its elements' errors in proportion.", "The formation energy leaves out zero-point energy, which matters with so much hydrogen.", "An organic compound can lie far above the hull and still keep, since its bonds change only over high barriers.", "The groups are judged by their atoms' distances, and leave out bonds to metals.", "A label such as Ni1 counts that element's sites, in the structure's order.", "Our list of phases has no other structure of this formula, so none was compared.", "Without a U, the gap in r²SCAN+rVV10 of a compound with moments on an open d shell can be several times too narrow.", "r²SCAN+rVV10 can choose the wrong magnetic order, or give one to a crystal that really has none."], "caution": "Some of these results are doubtful; see the notes after them.", "structure": {"cell": {"a": 3.678, "b": 13.382, "c": 13.474, "alpha": 86.18, "beta": 84.38, "gamma": 82.86}, "sites": [["Ni", "1a", 0, 0, 0], ["Ni", "1g", 0, 0.5, 0.5], ["C", "2i", -0.001, 0.3458, 0.6713], ["C", "2i", 0.044, 0.6921, 0.2305], ["C", "2i", 0.1208, 0.627, 0.1538], ["C", "2i", 0.1003, 0.4909, 0.2802], ["C", "2i", 0.0922, -0.0001, 0.7793], ["C", "2i", 0.1482, 0.5236, 0.1797], ["C", "2i", 0.1462, 0.838, 0.8484], ["C", "2i", 0.1829, 0.0406, 0.6025], ["C", "2i", 0.1727, 0.9663, 0.683], ["C", "2i", 0.2267, 0.7986, 0.7549], ["C", "2i", 0.2434, 0.8627, 0.6699], ["C", "2i", 0.2284, 0.4494, 0.1075], ["N", "2i", 0.0306, 0.5548, 0.3532], ["N", "2i", 0.0816, 0.9376, 0.8606], ["N", "2i", 0.1892, 0.1047, 0.5405], ["N", "2i", 0.2957, 0.386, 0.052], ["H", "2i", -0.0187, 0.2275, 0.7862], ["H", "2i", 0.0574, 0.2964, 0.6099], ["H", "2i", 0.0358, 0.0793, 0.7916], ["H", "2i", 0.1209, 0.4114, 0.3026], ["H", "2i", 0.1595, 0.6544, 0.0766], ["H", "2i", 0.1337, 0.7894, 0.9158], ["H", "2i", 0.2785, 0.7177, 0.7489], ["H", "2i", 0.3083, 0.8343, 0.5961], ["Br", "2i", 0.4275, 0.6264, 0.5392], ["Br", "2i", 0.4649, 0.1244, 0.9424]], "relaxed_in": "r²SCAN+rVV10", "before_relaxation": {"source": "a measured one from the Crystallography Open Database", "space_group": "P-1", "cell": {"a": 3.727, "b": 13.574, "c": 13.761, "alpha": 86.86, "beta": 82.4, "gamma": 82.12}, "sites": [["Ni", "1a", 0, 0, 0], ["Ni", "1g", 0, 0.5, 0.5], ["C", "2i", 0.015, 0.342, 0.677], ["C", "2i", 0.026, 0.686, 0.223], ["C", "2i", 0.115, 0.614, 0.152], ["C", "2i", 0.119, 0.489, 0.279], ["C", "2i", 0.125, 0, 0.775], ["C", "2i", 0.161, 0.515, 0.18], ["C", "2i", 0.166, 0.841, 0.839], ["C", "2i", 0.173, 0.047, 0.602], ["C", "2i", 0.18, 0.974, 0.679], ["C", "2i", 0.22, 0.81, 0.745], ["C", "2i", 0.225, 0.876, 0.664], ["C", "2i", 0.264, 0.444, 0.106], ["N", "2i", 0.032, 0.561, 0.348], ["N", "2i", 0.119, 0.937, 0.855], ["N", "2i", 0.152, 0.107, 0.544], ["N", "2i", 0.37, 0.386, 0.049], ["H", "2i", 0.011, 0.243, 0.798], ["H", "2i", 0.076, 0.291, 0.626], ["H", "2i", 0.091, 0.073, 0.786], ["H", "2i", 0.142, 0.419, 0.3], ["H", "2i", 0.148, 0.633, 0.08], ["H", "2i", 0.168, 0.79, 0.893], ["H", "2i", 0.257, 0.739, 0.737], ["H", "2i", 0.265, 0.854, 0.597], ["Br", "2i", 0.4, 0.624, 0.541], ["Br", "2i", 0.475, 0.124, 0.945]]}}, "values": {"formation_energy_eV_per_atom": 0.005, "energy_above_hull_meV_per_atom": 276, "cohesive_energy_eV_per_atom": 5.12, "band_gap_eV": 1.9, "gap_is_direct": false, "least_direct_gap_eV": 2.15, "density_g_per_cm3": 2.17, "volume_Å3_per_atom": 12.11, "magnetic_order": "ferrimagnetic", "kind_of_order_is_decided_in_this_method": false, "net_moment_μB_per_formula_unit": 0.0, "covalent_groups_of_non_metals_per_formula_unit": {"C6H4N2": 2}, "dimensions_of_bonding": 1, "is_polar": false, "nearest_neighbours_Å": {"C–H": 1.08, "C–N": 1.16, "C–C": 1.38, "Ni–N": 2.06, "Ni–Br": 2.56}, "neighbours": {"Ni1 and Ni2": "2 N at 2.06 to 2.09 Å (180° apart) and 4 Br at 2.56 to 2.57 Å [NiN₂Br₄ octahedron]", "C1, C4, C5 and C7": "1 H at 1.08 Å, 1 N at 1.33 to 1.34 Å and 1 C at 1.39 to 1.40 Å (N–C–C 122 to 123°)", "C2, C3, C10 and C11": "1 H at 1.08 Å and 2 C at 1.38 to 1.40 Å (C–C–C 117 to 120°)", "C6 and C9": "3 C at 1.39 to 1.42 Å", "C8 and C12": "1 N at 1.16 Å and 1 C at 1.42 Å (N–C–C 177°)", "N1 and N2": "2 C at 1.33 to 1.34 Å (118 to 119° apart) and 1 Ni at 2.06 to 2.09 Å", "N3 and N4": "1 C at 1.16 Å", "H1, H2, H3, H4, H5, H6, H7 and H8": "1 C at 1.08 Å", "Br1 and Br2": "2 Ni at 2.56 to 2.57 Å (92° apart)"}, "shortest_distances_of_other_pairs_Å": {"Ni–Ni": 3.68}, "lowest_mixture_of_other_formulas": [{"formula": "Ni(NH3)2Br2", "space_group": "C2/m", "share_of_atoms": 0.407, "formation_energy_eV_per_atom": -0.561, "structure_is_from": "the Materials Project"}, {"formula": "C", "share_of_atoms": 0.407}, {"formula": "C3H6N6", "space_group": "P2_1/c", "share_of_atoms": 0.185, "formation_energy_eV_per_atom": -0.23}], "energy_above_that_mixture_meV_per_atom": 276}, "measured": ["Measured at 298 K: a = 3.727 Å, b = 13.574 Å, c = 13.761 Å, α = 86.86°, β = 82.40° and γ = 82.12° (Heine et al., CrystEngComm, 2018; COD 7231807). The relaxed volume is 4.3% smaller. In the measured cell, the relaxed fractional coordinates put every atom but H within 0.28 Å of its measured place, and every H within 0.33 Å. A measured place of H is often rough, above all where it was found with X-rays, which hardly see H and put it too near the atom that it is bonded to. One Ni atom's 2 nearest N in the measured crystal lie at a mean of 2.20 Å, and in the relaxed one the same atoms lie at a mean of 2.06 Å. One C atom's nearest N in the measured crystal lies at 1.11 Å, and in the relaxed one those two lie 1.16 Å apart. Either the calculation or the measurement may be at fault, since published coordinates are often much less sure than the cell."], "notes_on_the_results": {"notes": ["Through its 2 N and 4 Br, each Ni shares edges with 2 Ni. That count leaves out C.", "The strongest bonds, judged by their lengths, form chains, and the shortest contact between those is H–H at 1.96 Å. Between atoms other than H it is C–N at 3.32 Å.", "The formation energy is relative to ferromagnetic fcc Ni, graphite, N₂ molecules, H₂ molecules and solid Br₂.", "The magnetic order is undecided, since the lowest states are too close to rank with confidence. Its opposed Ni moments are equal, as in an antiferromagnet, and it counts as ferrimagnetic only because no symmetry relates their sites.", "The band gap is indirect, from the zone-boundary point k = (0, 0.5, 0) to the zone-boundary point k = (0.5, 0, 0). Both edges of the gap belong to the spin of the negative moments. The least direct gap within one spin lies at a point near k = (0.18, 0.12, 0.11). Here k is in the reciprocal axes of the conventional cell."]}, "run_times": {"relaxation_and_ground_state": ["The learned potential PET-OMat, first guess at the structure, which DFT may not use (54 atoms): 16 s on 4 vCPUs (Intel Xeon).", "r²SCAN+rVV10 single point, 32 runs: from 8 s (54 atoms, 12 k-points, light settings) to 26 s (108 atoms, 10 k-points, spin-polarised, light settings) on 16 vCPUs (AMD EPYC), summing to 7.6 min.", "r²SCAN+rVV10 relaxation, 9 runs (spin-polarised): from 23 s (54 atoms, 10 k-points, 7 steps) to 1.7 min (54 atoms, 16 k-points, 19 steps) on 16 vCPUs (AMD EPYC), summing to 8.3 min.", "r²SCAN+rVV10 single point with band energies, 2 runs (54 atoms, 64 k-points, spin-polarised): 84 s (bands at 59 k-points) and 95 s (bands at 106 k-points) on 16 vCPUs (AMD EPYC).", "Together these used 5.1 vCPU-hours."]}}